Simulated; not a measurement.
{"formula": "Ra6Po5", "space_group": "C2/m", "property": "Bader charges", "method": {"name": "r²SCAN+rVV10, with Bader's analysis of the density", "program": "our DFT code", "known_error": "In our tests on over 100 crystals, our DFT code's and VASP's mean charges of an element differed by 0.01 e in the median, and by about 0.3 e at most, in perchlorates, where our DFT code's match a calculation with all the electrons."}, "notes": ["A Bader charge is not an oxidation state: in a salt it's usually smaller, and in an alloy it also counts how the atoms share the space.", "Our own script averages the atoms' charges, and gives any maximum of the density on a bond between two like atoms of a non-metal or metalloid to those atoms.", "The values leave out spin–orbit coupling.", "The remaining notes are on the crystal's structure and ground state.", "Nearly all the compounds of Po and Ra from which the hull is built are copies of like elements' compounds, so a missing competing phase is likelier than usual.", "Without spin–orbit coupling, the gap in r²SCAN+rVV10 of a compound of Pb, Bi or Po can be far wider than the real one, as it is in PbTe and Bi₂Te₃."], "caution": "The crystal's structure or ground state is in some doubt; see the notes after the results.", "values": {"mean_charges_e": {"Ra": 1.29, "Po": -1.44}, "mean_basin_volumes_Å3": {"Ra": 41.0, "Po": 63.8}, "electrons_outside_the_atoms_per_formula_unit": 0.56}, "structure": {"cell": {"a": 8.956, "b": 15.506, "c": 8.958, "beta": 109.52}, "sites": [["Ra", "4i", 0.2554, 0, 0.748], ["Ra", "8j", 0.2546, 0.1635, 0.2537], ["Po", "2a", 0, 0, 0], ["Po", "4g", 0, 0.3304, 0], ["Po", "4h", 0, 0.1662, 0.5]], "relaxed_in": "r²SCAN+rVV10", "starting_structure": "a guess, made by putting other elements into another crystal's structure, with its cell estimated from like compounds, by learned potentials and a fit to DFT's volumes"}, "ground_state": {"method": "r²SCAN+rVV10", "program": "our DFT code", "energy_above_hull_meV_per_atom": 52, "magnetic_order": "none"}, "notes_on_the_results": {"notes": ["The density has maxima away from the nuclei, whose 0.56 electrons per formula unit belong to no atom.", "The basins leave out 4% of the cell, where the density is under 0.001 electrons per bohr³ or belongs to no atom.", "The remaining notes are on the crystal's structure and ground state.", "One compound that might be among its lowest competing phases, Ra₃Po₂ (structure by analogy, space group I-42d, with 40 atoms in its primitive cell), went uncalculated, so the energy above the hull may be too low."]}, "run_times": {"this_property": ["Our DFT code, r²SCAN+rVV10 single point with Bader charges (11 atoms, 84 k-points): 13 s on 16 vCPUs (AMD EPYC)."]}}